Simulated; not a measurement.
{"formula": "TlMn2InBr8", "space_group": "C2/m", "property": "electric field gradients and quadrupole couplings", "method": {"name": "r²SCAN+U+rVV10 (U = 1.7 eV on Mn)", "program": "dft", "known_error": "In our tests on 74 crystals, none a known magnet or with a U, 83 quadrupole couplings lay typically 10% from the measured ones, but small ones can be far off, and in four salts with nearly degenerate d orbitals Fe's Mössbauer splittings were mostly 1.6 to 3 times too large."}, "notes": ["The gradients are for atoms at rest. Vzz is the tensor's principal value of largest size. A coupling is the size of eQVzz/h, for the isotope's tabulated quadrupole moment Q (Stone, IAEA, INDC(NDS)-0833, 2021). A site's number counts its element's sites in the structure's order.", "Spin–orbit coupling is left out, which can move the gradients at and beside Tl and In. In our tests it moved some heavy elements' by next to nothing, and Bi's in Bi₂Se₃ by over half.", "We haven't compared a gradient at Tl with measurement, so the known error doesn't cover it.", "The gradients are those of the magnetic state, whose order, uneven filling of the orbitals or slight distortion can give a site a gradient or an asymmetry that the structure's symmetry forbids. Where it makes a site's atoms differ, the largest is given. An NQR line leaves out the hyperfine field of that order, which would split it.", "The remaining notes are on the crystal's structure and ground state.", "In our tests on five chlorides and bromides, the gap in r²SCAN with a U was up to 1.5 eV too narrow.", "r²SCAN+U+rVV10 can choose the wrong magnetic order, or give one to a crystal that really has none."], "caution": "Some of these results are doubtful; see the notes after them.", "structure": {"cell": {"a": 10.701, "b": 7.624, "c": 9.412, "beta": 97.26}, "sites": [["Tl", "2a", 0, 0, 0], ["Mn", "4i", 0.3779, 0, 0.7249], ["In", "2c", 0, 0, 0.5], ["Br", "4i", 0.2452, 0, 0.4817], ["Br", "4i", 0.3094, 0, 0.961], ["Br", "8j", 0.0341, 0.244, 0.7105]], "relaxed_in": "r²SCAN+U+rVV10 (U = 1.7 eV on Mn)", "starting_structure": "a calculated one from the Alexandria database"}, "values": {"sites": {"Tl": {"Vzz_1e21_V_per_m2": -9.45, "asymmetry": 0.27}, "Mn": {"Vzz_1e21_V_per_m2": -4.85, "asymmetry": 0.08, "isotope": "55Mn", "quadrupole_coupling_size_MHz": 38.7, "highest_NQR_line_MHz": 11.6}, "In": {"Vzz_1e21_V_per_m2": -3.37, "asymmetry": 0.11, "isotope": "115In", "quadrupole_coupling_size_MHz": 62.9, "highest_NQR_line_MHz": 10.5}, "Br1": {"Vzz_1e21_V_per_m2": 25.3, "asymmetry": 1.0, "isotope": "79Br", "quadrupole_coupling_size_MHz": 189, "highest_NQR_line_MHz": 109}, "Br2": {"Vzz_1e21_V_per_m2": 18.7, "asymmetry": 0.24, "Vzz_axis": "towards a neighbouring Mn", "isotope": "79Br", "quadrupole_coupling_size_MHz": 140, "highest_NQR_line_MHz": 70.4}, "Br3": {"Vzz_1e21_V_per_m2": 23.2, "asymmetry": 0.56, "Vzz_axis": "at 42° to its shortest bond (to Mn)", "isotope": "79Br", "quadrupole_coupling_size_MHz": 173, "highest_NQR_line_MHz": 91.0}}}, "ground_state": {"method": "r²SCAN+U+rVV10", "program": "dft", "energy_above_hull_meV_per_atom": 95, "magnetic_order": "antiferromagnetic"}, "notes_on_the_results": {"notes": ["By Löwdin's projections, Br1's p orbital along the axis of Vzz holds 1.66 electrons, and the two across it 1.89 each on average; Br2's p orbital along the axis of Vzz holds 1.75 electrons, and the two across it 1.90 each on average; Br3's p orbital along the axis of Vzz holds 1.68 electrons, and the two across it 1.88 each on average. These counts move charge from anions to cations, so they compare only between sites with like neighbours, and to about 0.03 electron. In our tests such counts followed large changes of a gradient, but not always those of about 10%.", "Where the asymmetry is near 1, Vzz's sign and axis say little."]}, "run_times": {"this_property": ["r²SCAN+U+rVV10 single point with electric field gradients (24 atoms, 64 k-points, spin-polarised): 51 s on 16 vCPUs (Intel Xeon).", "r²SCAN+U+rVV10 single point (24 atoms, 64 k-points, spin-polarised): 67 s on 16 vCPUs (Intel Xeon).", "Together these used 31 vCPU-minutes."]}}